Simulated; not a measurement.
{"formula": "FeF3", "space_group": "Pm-3m", "property": "lattice thermal conductivity", "of": {"temperature_K": 300}, "method": {"name": "harmonic phonons by finite displacements in r²SCAN+U", "program": "Our DFT code for the forces and phonopy 4.13 for the interpolation, with our own scripts for the force constants and sums", "known_error": "In our tests of r²SCAN, 11 of 136 crystals with a measured structure had an imaginary mode, and in 7 crystals whose lowest mode was at 20i to 73i cm⁻¹, VASP's lay within 9 cm⁻¹ of it."}, "notes": ["The remaining notes are on the crystal's structure and ground state.", "In our tests on five chlorides and bromides, the gap in r²SCAN with a U was up to 1.5 eV too narrow. We have tested no fluoride, whose gap may be several eV too narrow.", "r²SCAN+U can choose the wrong magnetic order, or give one to a crystal that really has none."], "caution": "Some of these results are doubtful; see the notes after them.", "values": {"conductivity_W_per_m_K": null}, "structure": {"cell": {"a": 3.855}, "sites": [["Fe", "1a", 0, 0, 0], ["F", "3d", 0.5, 0, 0]], "relaxed_in": "r²SCAN+U (U = 2.5 eV on Fe)", "starting_structure": "a calculated one from the Materials Project"}, "ground_state": {"method": "r²SCAN+U", "program": "our DFT code", "energy_above_hull_meV_per_atom": 9, "magnetic_order": "antiferromagnetic"}, "notes_on_the_results": {"notes": ["No conductivity was calculated, since the Boltzmann equation needs every phonon to be real.", "There are imaginary modes at 2 of the 6 wavevectors that were calculated. The lowest calculated mode is 48i cm⁻¹ at R. It has 100% of its kinetic energy on F. F moves furthest. So the crystal would distort at 0 K, unless zero-point motion prevents it. Heat can make such a structure stable, which harmonic phonons can't show.", "The remaining notes are on the crystal's structure and ground state.", "The crystal's relaxation began in space group P321 with 12 atoms in the primitive cell, and ended within 0.03 Å of the higher symmetry of space group Pm-3m.", "The crystal lies 9 meV per atom above another structure of this formula, a measured one (COD 1000476) in space group R-3c."]}, "run_times": {"this_property": ["Our DFT code, r²SCAN+U single point, 4 runs (8 atoms, 128 k-points, spin-polarised): 7 to 23 s each on 4 vCPUs (AMD EPYC), summing to 60 s.", "Our DFT code, r²SCAN+U single point, 9 runs (spin-polarised): from 8 s (16 atoms, 64 k-points) to 18 s (32 atoms, 32 k-points) on 16 vCPUs (AMD EPYC), summing to 1.9 min.", "Our DFT code, PBEsol+U single point, 2 runs (spin-polarised): 6 s (8 atoms, 7×7×7 k-mesh) and 14 s (24 atoms, 36 k-points) on 4 vCPUs (AMD EPYC).", "Our DFT code, PBEsol+U relaxation, 2 runs (24 atoms, spin-polarised): 13 s (36 k-points, 6 steps) and 17 s (144 k-points, 2 steps) on 16 vCPUs (AMD EPYC).", "Our DFT code, PBEsol+U single point with band energies, 2 runs (8 atoms, 7×7×7 k-mesh, spin-polarised): 7 s (bands at 22 k-points) and 9 s (bands at 33 k-points) on 4 vCPUs (AMD EPYC).", "Our DFT code, PBEsol+U DFPT permittivity and Born charges with their ground state (8 atoms, 5×5×5 k-mesh, further k-points of its own for the field's response, spin-polarised): 19 s on 4 vCPUs (AMD EPYC).", "phonopy, phonon spectrum and thermal properties from given force constants (4 atoms): 2 s on 4 vCPUs (AMD EPYC).", "phonopy, phonon density of states from given force constants (4 atoms): 2 s on 4 vCPUs (AMD EPYC).", "Together these used 47 vCPU-minutes."]}}